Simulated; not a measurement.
{"material": "amorphous Si₅₆Ge₂₄Mg₂₀ oxide", "nominal_atomic_percent": {"Ge": 8.57, "Mg": 7.14, "O": 64.29, "Si": 20.0}, "how_its_cells_were_made": "The learned potential PET-MAD-S 1.6 cooled 6 melts of about 100 atoms (starting temperature 3800 to 4300 K) at 83 to 94 K/ps, with its pressure corrected to DFT's, to 45% of their starting temperature, and then to 300 K in a few ps. VASP, in r²SCAN+rVV10 without spin, then relaxed each glass's atoms and volume at 0 K. Springs kept the hot anions from pairing. So fast a quench leaves more disorder than a real glass has, and the composition may really crystallise or unmix.", "cell": "Number 2 of 6. One cell's values scatter about the glass's.", "atoms_in_the_cell": {"Ge": 8, "Mg": 7, "O": 63, "Si": 20}, "structure": {"method": "A learned potential's quench, last relaxed in r²SCAN+rVV10 by our DFT code.", "cubic_cell_side_angstrom": 10.787, "positions_angstrom": {"Ge": [[6.58, 1.09, 5.39], [3.35, 2.55, 3.64], [7.2, 3.87, 1.27], [3.23, 4.14, 8.14], [6.72, 10.62, 2.52], [6.85, 10.37, 10.34], [3.84, 3.8, 0.79], [6.83, 7.57, 1.67]], "Mg": [[8.46, 6.46, 7.17], [6.01, 2.75, 9.52], [4.57, 1.11, 1.02], [5.01, 7.67, 8.73], [8.85, 5.62, 3.56], [5.07, 5.38, 3.32], [3.68, 7.04, 1.28]], "O": [[6.53, 0.78, 0.84], [2.5, 2.51, 8.15], [6.26, 4.93, 5.79], [5.3, 7.21, 2.32], [6.44, 1.21, 3.67], [5.06, 3.91, 8.12], [1.11, 9.2, 0.34], [7.41, 3.3, 7.63], [8.53, 10.77, 2.55], [10.66, 3.69, 10.69], [8.56, 2.79, 1.44], [1.04, 6.2, 10.27], [5.77, 9.45, 9.17], [9.97, 3.23, 6.88], [4.14, 0.46, 7.76], [2.35, 10.13, 2.46], [6.56, 9.38, 3.88], [8.98, 6.22, 8.92], [10.69, 9.33, 2.69], [8.22, 1.58, 5.8], [7.4, 7.44, 5.56], [7.19, 6.89, 0.1], [3.27, 2.4, 1.78], [2.32, 0.08, 9.53], [2.4, 7.17, 5.91], [4.36, 8.54, 7.11], [1.05, 5.06, 1.78], [3.26, 4.48, 6.31], [8.04, 7.46, 3.0], [3.62, 0.91, 4.24], [9.5, 5.83, 0.71], [2.6, 5.82, 8.2], [2.33, 5.55, 4.0], [6.32, 10.5, 6.5], [3.88, 5.21, 1.73], [1.71, 8.26, 8.78], [1.88, 7.53, 2.23], [6.33, 6.66, 7.67], [1.7, 2.69, 4.19], [6.83, 9.25, 1.12], [4.22, 1.74, 10.03], [4.8, 10.4, 2.3], [8.96, 5.36, 5.62], [8.47, 10.0, 9.88], [7.55, 4.42, 10.37], [5.55, 2.33, 6.07], [9.08, 9.33, 4.7], [3.63, 7.26, 10.15], [3.61, 9.11, 4.52], [0.74, 5.09, 6.08], [10.53, 0.79, 4.16], [4.59, 3.64, 3.9], [3.23, 4.26, 10.04], [6.5, 0.89, 8.95], [10.58, 6.44, 3.6], [10.05, 1.14, 10.71], [0.2, 2.23, 2.07], [9.08, 1.32, 8.32], [10.76, 10.15, 8.86], [7.12, 4.96, 2.6], [4.85, 6.89, 5.14], [10.1, 3.52, 4.25], [5.62, 3.22, 0.74]], "Si": [[3.64, 10.3, 3.45], [5.61, 10.65, 7.96], [2.23, 5.56, 5.65], [1.27, 9.06, 1.93], [0.2, 5.2, 0.41], [0.23, 2.27, 3.68], [3.23, 1.24, 8.87], [10.18, 4.32, 5.7], [1.19, 6.15, 2.99], [6.09, 6.53, 6.11], [9.71, 10.32, 3.53], [9.58, 0.29, 9.43], [8.34, 5.88, 10.3], [2.24, 6.84, 9.39], [6.02, 3.67, 6.8], [7.77, 8.45, 4.32], [10.03, 2.48, 0.81], [3.75, 8.05, 5.73], [1.3, 9.61, 9.57], [8.67, 2.33, 7.16]]}}, "density": {"method": "The volume that VASP's r²SCAN+rVV10 gave after the learned potential's quench.", "known_error": "It was 4% from the measured density (root mean square) in 45 oxide glasses and dense films.", "g_per_cm3": 3.07}, "thermal_conductivity": {"method": "Calculated by the harmonic theory of Allen and Feldman, in r²SCAN+rVV10 without spin, by our plane-wave PAW DFT code. That relaxed the cell's atoms again at its volume, to 0.003 eV/Å, and found its force constants by perturbation theory, at 500 eV and Γ. They were interpolated to 4×4×4 wavevectors, with the long-ranged forces of the Born charges. A mode's diffusivity sums its couplings to the others by the heat flux, and we gave that sum's delta function a Gaussian's standard deviation of 1.4 meV, which is four spacings of the lower half of the modes. The modes have Bose–Einstein statistics, and the structure is frozen at every temperature. Anharmonicity, the long free paths of sound waves, any electrons' heat and a film's interfaces are left out.", "known_error": "It usually reads low, and it failed its check on films. For about 55 bulk oxide glasses at room temperature, it gave a median 0.8 of the measured value, and 0.65 to 1.1 for eight in ten. About a quarter of those were measured as diffusivities, which we multiplied by our own heat capacities. For 19 oxide and nitride films the median was 0.8 too, but that range was 0.5 to 1.6, and it predicted the changes between one laboratory's films no better than assuming none. In–Zn and In–Ga–Zn oxides read 0.45 to 0.75, and no oxide of Hf or Zr could be checked. Other temperatures are nearly unchecked, and the cold values can be much lower still, as Si₃N₄'s was at 100 K.", "at_300_k_w_per_m_k": 0.883, "along_x_y_and_z_at_300_k_w_per_m_k": [0.856, 0.947, 0.847], "by_temperature_w_per_m_k": {"100 K": 0.442, "150 K": 0.62, "200 K": 0.739, "250 K": 0.823, "300 K": 0.883, "400 K": 0.964, "500 K": 1.01, "600 K": 1.04}}, "dielectric_response": {"method": "Perturbation theory in r²SCAN+rVV10 by our DFT code, on a shifted 2×2×2 mesh, with the ions' part from the harmonic modes at Γ. One soft mode can dominate that part in a cell.", "known_error": "These weren't themselves checked against measurements. In 356 oxide cells both constants were a median 2% above those of a method in VASP, whose static constant erred by about 25% against measured oxides. That one was 1.6 to 1.8 times too high for five of nine films with much La or Zr, and only 0.4 to 0.6 of the four highest measured constants, those of Nb₂O₅, SrTa₂O₆, LaLuO₃ and a bismuth borate.", "electronic_dielectric_constant": 2.58, "static_dielectric_constant": 6.92, "mean_born_charges_e": {"Ge": 3.34, "Mg": 2.05, "O": -1.69, "Si": 3.28}}, "run_times": ["r²SCAN+rVV10 relaxation, perturbation theory with a field and Allen–Feldman sums in our DFT code (98 atoms): 390 s on 16 vCPUs (AMD EPYC)."]}